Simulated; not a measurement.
{"formula": "ZrPdZn", "space_group": "Immm", "property": "plasma frequency and Fermi velocity", "method": {"name": "r²SCAN", "program": "Our DFT code and BoltzTraP2 26.3.1", "known_error": "In our tests on 28 metals, its plasma frequencies missed the measured ones by 13% in the median and were mostly too high, most of all in the magnets Fe and FeSn, at 1.7 and 2.6 times the measured."}, "notes": ["BoltzTraP2 interpolated the bands from 1024 irreducible k-points. The sums over the Fermi surface are at 300 K, without spin–orbit coupling. The plasma frequency is Drude's, unscreened. All electrons are taken to have one mean free path λ, which isn't calculated. Correlations that make electrons heavier are left out."], "caution": "The crystal's structure or ground state is in some doubt; see the notes after the results.", "values": {"plasma_frequency_eV": 4.57, "rms_fermi_velocity_1e5_m_per_s": 4.86, "resistivity_times_mean_free_path_1e-16_ohm_m2": 12.1, "lowest_plasma_frequency_eV": 3.94, "highest_plasma_frequency_eV": 5.23, "resistivity_times_mean_free_path_along_best_axis_1e-16_ohm_m2": 9.45, "resistivity_times_mean_free_path_along_worst_axis_1e-16_ohm_m2": 15.7}, "structure": {"cell": {"a": 4.483, "b": 5.614, "c": 7.925}, "sites": [["Zr", "4g", 0, 0.2543, 0], ["Pd", "4i", 0, 0, 0.326], ["Zn", "4j", 0.5, 0, 0.1625]], "relaxed_in": "r²SCAN", "starting_structure": "a calculated one from the Alexandria database"}, "ground_state": {"method": "r²SCAN", "program": "our DFT code", "energy_above_hull_meV_per_atom": 24, "magnetic_order": "none"}, "repeats": [{"of": "a sum over the Fermi surface", "report": ["Fermi surface at 300 K, on the structure that our DFT code relaxed, by BoltzTraP2 on VASP's bands in r²SCAN without spin–orbit coupling.", "The plasma frequency is 5.24 eV along b, 4.43 along a and 3.94 along c, with a root mean square of 4.57. The root-mean-square velocity is 4.86 × 10⁵ m/s. On its own k-mesh and at 300 K, this sum has 0.56 states per eV and atom at the Fermi level.", "With one mean free path for all electrons, the resistivity times that path is 9.44 × 10⁻¹⁶ Ω m² along b, 12.9 along a and 15.7 along c, with a harmonic mean of 12.1.", "Each run chooses its own uniform k-mesh, which here has 6,912 points, so part of any difference from another run may be the mesh's."], "run_times": {"this_calculation": ["BoltzTraP2, band interpolation and Boltzmann transport, 3 runs (6 atoms, 5 bands): from 5 s (132 irreducible k-points) to 9 s (1,024 irreducible k-points) on 4 vCPUs (AMD EPYC), summing to 19 s."]}}], "notes_on_the_results": {"notes": ["The plasma frequency is 5.23 eV along b, 4.43 along a and 3.94 along c, with a root mean square of 4.57. On their own k-mesh, these sums have 0.56 states per eV and atom at the Fermi level.", "The resistivity times λ is 9.45 × 10⁻¹⁶ Ω m² along b, 12.9 along a and 15.7 along c, with a harmonic mean of 12.1.", "The remaining notes are on the crystal's structure and ground state.", "The crystal lies 24 meV per atom above another structure of this formula, one from our own calculations in space group P-62m."]}, "run_times": {"this_property": ["Our DFT code, r²SCAN single point with band energies (6 atoms, 576 k-points, bands at 132 k-points): 27 s on 4 vCPUs (Intel Xeon).", "Our DFT code, r²SCAN single point with band energies, 4 runs (6 atoms, 576 k-points): from 5 s to 13 s (both of those: bands at 320 k-points) on 16 vCPUs, summing to 29 s.", "BoltzTraP2, band interpolation and Boltzmann transport, 3 runs (6 atoms, 5 bands): from 6 s (132 irreducible k-points) to 9 s (1,024 irreducible k-points) on 4 vCPUs (AMD EPYC), summing to 21 s.", "Together these used 11 vCPU-minutes."]}}